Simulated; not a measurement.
{"material": "amorphous Fe₅₉Co₂₁P₂₀", "nominal_atomic_percent": {"Co": 21.0, "Fe": 59.0, "P": 20.0}, "how_its_cells_were_made": "The learned potential PET-OMat-S 1.0 cooled 4 melts of about 100 atoms (starting temperature 1600 K) at 18 K/ps, with its pressure corrected to DFT's, to 45% of their starting temperature, and then to 300 K in a few ps. VASP, in r²SCAN at one k-point, with collinear spin from a ferromagnetic start, then relaxed each glass's atoms and volume at 0 K. So fast a quench leaves more disorder than a real glass has, and the composition may really crystallise or unmix.", "cell": "Number 1 of 4. One cell's values scatter about the glass's.", "atoms_in_the_cell": {"Co": 20, "Fe": 58, "P": 20}, "structure": {"method": "A learned potential's quench, relaxed in r²SCAN by VASP.", "cubic_cell_side_angstrom": 10.434, "positions_angstrom": {"Co": [[4.05, 7.77, 4.83], [9.92, 8.38, 1.74], [9.11, 5.2, 6.87], [9.86, 0.58, 8.13], [5.03, 2.87, 5.14], [5.29, 1.98, 2.82], [1.38, 4.4, 2.45], [3.04, 7.97, 7.14], [4.99, 6.64, 7.05], [0.14, 9.18, 4.09], [4.26, 0.12, 1.64], [6.01, 9.45, 0.05], [8.24, 1.17, 6.38], [8.83, 7.12, 8.57], [6.59, 4.62, 6.2], [0.24, 10.17, 10.4], [4.45, 1.69, 7.35], [6.06, 6.79, 0.63], [8.77, 7.24, 3.63], [8.93, 1.42, 10.18]], "Fe": [[0.12, 1.89, 1.68], [7.58, 5.54, 2.02], [3.86, 3.93, 2.92], [2.15, 8.71, 1.16], [0.76, 2.28, 9.18], [0.64, 6.7, 3.56], [4.55, 8.15, 2.02], [6.24, 7.18, 3.96], [2.92, 5.92, 8.53], [9.45, 1.22, 3.95], [9.35, 4.22, 3.12], [7.0, 0.69, 8.57], [9.9, 7.42, 5.8], [9.85, 5.92, 1.5], [5.69, 4.0, 0.97], [7.31, 8.48, 2.09], [7.54, 7.15, 6.13], [3.6, 5.69, 0.7], [5.22, 5.31, 9.22], [7.09, 1.45, 4.26], [0.81, 6.77, 7.69], [2.5, 1.94, 2.73], [2.23, 0.88, 0.35], [1.02, 9.29, 6.7], [4.5, 1.13, 9.57], [0.29, 4.87, 5.19], [1.25, 4.35, 7.5], [8.26, 9.24, 7.16], [8.32, 9.42, 9.94], [8.77, 0.06, 1.83], [2.78, 9.56, 3.39], [4.74, 9.58, 8.04], [2.33, 0.42, 8.22], [1.35, 5.06, 10.12], [4.07, 4.18, 7.08], [3.31, 3.37, 9.35], [8.7, 2.97, 8.11], [5.95, 0.33, 6.11], [9.73, 3.77, 0.45], [1.57, 0.83, 4.86], [7.88, 9.36, 4.6], [2.51, 5.93, 5.9], [3.46, 9.96, 5.87], [5.32, 9.72, 3.93], [6.54, 8.1, 8.53], [4.67, 5.32, 4.88], [0.17, 2.31, 6.4], [4.33, 7.55, 9.61], [3.05, 6.4, 3.19], [6.02, 3.09, 8.83], [0.34, 7.37, 10.15], [7.74, 5.23, 9.9], [2.04, 8.65, 9.09], [7.89, 2.52, 2.18], [8.59, 3.23, 5.21], [2.56, 3.56, 5.03], [6.5, 4.03, 3.63], [6.36, 1.43, 0.52]], "P": [[3.75, 9.59, 10.21], [8.16, 5.46, 4.73], [2.37, 2.46, 7.22], [0.77, 10.25, 2.28], [4.13, 2.34, 0.99], [7.05, 5.84, 7.9], [1.57, 6.53, 1.44], [10.23, 8.85, 8.51], [9.87, 10.4, 5.75], [5.18, 5.75, 2.45], [6.57, 2.51, 6.69], [8.33, 7.25, 0.37], [9.92, 5.14, 8.95], [1.74, 3.15, 0.72], [0.58, 2.86, 3.96], [3.91, 1.19, 4.4], [1.86, 8.07, 4.99], [7.62, 3.15, 10.4], [6.53, 0.15, 2.32], [5.79, 8.57, 5.99]]}}, "density": {"method": "The volume that VASP's r²SCAN gave after the learned potential's quench.", "known_error": "Against 31 measured amorphous metals it was 3% high on average, and its root-mean-square error in a change was 9%.", "g_per_cm3": 7.36}}